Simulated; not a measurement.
{"formula": "ZrTiRh2Sb2", "space_group": "Pm", "property": "spin–orbit splittings at the band edges", "method": {"name": "r²SCAN with spin–orbit coupling", "program": "dft", "known_error": "In our tests on 11 semiconductors with no atom heavier than tellurium, r²SCAN's split-off energies were typically 5% under the measured ones (in Carrier and Wei, arXiv:cond-mat/0403409), while its gaps are usually too narrow, and its spin splittings have had only one test against measurement (Sakano et al., arXiv:1205.3005)."}, "notes": ["The bands, and so the gap, were made self-consistent with spin–orbit coupling, with no atom moved.", "Coordinates of k are in the reciprocal axes of the conventional cell."], "caution": "The crystal's structure or ground state is in some doubt; see the notes after the results.", "values": {"r²SCAN_gap_without_the_coupling_eV": 1.06, "r²SCAN_gap_with_the_coupling_eV": 1.02, "valence_top_at": "Γ", "conduction_bottom_at": "zone-boundary point k = (0, 0.5, 0.5)", "valence_split_off_energy_eV": 0.15, "valence_spin_splitting_meV": 0, "conduction_spin_splitting_meV": 0, "conduction_spin_splitting_coefficient_α_eV_Å": "under 0.05"}, "structure": {"cell": {"a": 8.773, "b": 4.389, "c": 13.158, "beta": 109.46}, "sites": [["Zr", "1a", 0, 0, 0], ["Zr", "1a", 0.2509, 0, 0.4986], ["Zr", "1a", 0.5016, 0, 0.0001], ["Zr", "1b", 0.1245, 0.5, 0.7484], ["Ti", "1a", 0.7478, 0, 0.4965], ["Ti", "1b", 0.3767, 0.5, 0.2501], ["Ti", "1b", 0.6246, 0.5, 0.7463], ["Ti", "1b", 0.8748, 0.5, 0.2502], ["Rh", "1a", 0.1868, 0, 0.8744], ["Rh", "1a", 0.4409, 0, 0.3716], ["Rh", "1a", 0.687, 0, 0.8698], ["Rh", "1a", 0.9325, 0, 0.3728], ["Rh", "1b", 0.0641, 0.5, 0.13], ["Rh", "1b", 0.3191, 0.5, 0.6247], ["Rh", "1b", 0.567, 0.5, 0.1293], ["Rh", "1b", 0.8062, 0.5, 0.6197], ["Sb", "1a", 0.1258, 0, 0.2513], ["Sb", "1a", 0.3787, 0, 0.7489], ["Sb", "1a", 0.6266, 0, 0.2507], ["Sb", "1a", 0.8691, 0, 0.744], ["Sb", "1b", 0.2523, 0.5, 0.0038], ["Sb", "1b", 0.502, 0.5, 0.4955], ["Sb", "1b", 0.7505, 0.5, 0.9988], ["Sb", "1b", 0.9952, 0.5, 0.4967]], "relaxed_in": "r²SCAN", "starting_structure": "a calculated one from the Open Quantum Materials Database"}, "ground_state": {"method": "r²SCAN", "program": "dft", "energy_above_hull_meV_per_atom": 12, "magnetic_order": "none"}, "notes_on_the_results": {"notes": ["Without the coupling, the valence edge at Γ has three levels within 4.9 meV. With it, the second pair of levels there lies 2.8 meV lower than the first, and the third 149 meV lower. That fits one threefold level which the crystal field has split, with a split-off energy of 147 meV, though the levels' orbitals weren't examined.", "Without the coupling, the conduction edge isn't a threefold level that lies clear of the other bands, so it gets no split-off energy.", "Spins at the valence edge: the band's two branches lie within 1 meV of each other. At Γ the level is fourfold, or nearly, so no one linear coefficient describes it.", "Spins at the conduction edge: the band's two branches lie within 1 meV of each other. Near the zone-boundary point k = (0, 0.5, 0.5) they have no splitting that is linear in k, or one with a coefficient under 0.05 eV Å. The fit gives about 0.019, which is too small to be resolved here.", "The remaining notes are on the crystal's structure and ground state.", "Without spin–orbit coupling, a narrow gap in r²SCAN of a compound of Sb, Te, Hg or Tl can be too wide as well as too narrow."]}, "run_times": {"this_property": ["r²SCAN+SOC single point with band energies (24 atoms, 18 k-points, with a search for the band edges over many further k-points): 5.5 min on 16 vCPUs (AMD EPYC)."]}}